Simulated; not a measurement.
{"formula": "V5NiRh4", "space_group": "Pmmm", "property": "Bader charges", "method": {"name": "r²SCAN, with Bader's analysis of the density", "program": "our DFT code", "known_error": "In our tests on over 100 crystals, our DFT code's and VASP's mean charges of an element differed by 0.01 e in the median, and by about 0.3 e at most, in perchlorates, where our DFT code's match a calculation with all the electrons."}, "notes": ["Sites are numbered by element in the order of the structure's list, and are given only where an element's atoms differ by 0.05 e or more.", "A Bader charge is not an oxidation state: in a salt it's usually smaller, and in an alloy it also counts how the atoms share the space.", "Our own script averages the atoms' charges, and gives any maximum of the density on a bond between two like atoms of a non-metal or metalloid to those atoms.", "Electrons between the atoms, as in an electride, count as an atom's unless the density has a maximum there.", "The remaining notes are on the crystal's structure and ground state.", "r²SCAN can give a metal moments that are too large, or that the real one lacks, and can choose the wrong order."], "values": {"mean_charges_e": {"V": 1.01, "Ni": -0.75, "Rh": -1.08}, "charges_of_unlike_sites_e": {"V1": 1.06, "V2": 1.05, "V3": 0.96}, "mean_basin_volumes_Å3": {"V": 9.9, "Ni": 13.6, "Rh": 17.1}}, "structure": {"cell": {"a": 2.722, "b": 3.613, "c": 13.402}, "sites": [["V", "1a", 0, 0, 0], ["V", "2q", 0, 0, 0.204], ["V", "2q", 0, 0, 0.4059], ["Ni", "1h", 0.5, 0.5, 0.5], ["Rh", "2t", 0.5, 0.5, 0.1022], ["Rh", "2t", 0.5, 0.5, 0.3068]], "relaxed_in": "r²SCAN", "starting_structure": "a calculated one from the Alexandria database"}, "ground_state": {"method": "r²SCAN", "program": "our DFT code", "energy_above_hull_meV_per_atom": 48, "magnetic_order": "antiferromagnetic"}, "run_times": {"this_property": ["Our DFT code, r²SCAN single point with Bader charges (20 atoms, 360 k-points, spin-polarised): 1.7 min on 16 vCPUs (AMD EPYC)."]}}